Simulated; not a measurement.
{"formula": "Ti2Fe3Sb2", "space_group": "R3m", "property": "plasma frequency and Fermi velocity", "method": {"name": "r²SCAN", "program": "The DFT code and BoltzTraP2 26.3.1", "known_error": "In our tests on 28 metals, its plasma frequencies missed the measured ones by 13% in the median and were mostly too high, most of all in the magnets Fe and FeSn, at 1.7 and 2.6 times the measured."}, "notes": ["BoltzTraP2 interpolated the bands from 732 irreducible k-points. The sums over the Fermi surface are at 300 K, without spin–orbit coupling, averaged over magnetic domains. The plasma frequency is Drude's, unscreened. All electrons are taken to have one mean free path λ, which isn't calculated. Correlations that make electrons heavier are left out.", "These are the figures of the magnetic order that is given, and can change much with that order.", "The remaining notes are on the crystal's structure and ground state.", "r²SCAN puts the magnetic metals Cr, Fe and Co too low in energy beside many of their compounds, so one that has been made can seem unstable, most of all where that element is among its competing phases.", "r²SCAN can give a metal moments that are too large, or that the real one lacks, and can choose the wrong order."], "caution": "Some of these results are doubtful; see the notes after them.", "structure": {"cell": {"a": 4.235, "c": 20.608}, "sites": [["Ti", "3a", 0, 0, 0], ["Ti", "3a", 0, 0, 0.4946], ["Fe", "3a", 0, 0, 0.1247], ["Fe", "3a", 0, 0, 0.6206], ["Fe", "3a", 0, 0, 0.8735], ["Sb", "3a", 0, 0, 0.2512], ["Sb", "3a", 0, 0, 0.7451]], "relaxed_in": "r²SCAN", "starting_structure": "a calculated one from the Open Quantum Materials Database"}, "values": {"plasma_frequency_eV": 0.79, "rms_fermi_velocity_1e5_m_per_s": 1.41, "resistivity_times_mean_free_path_1e-16_ohm_m2": 119, "lowest_plasma_frequency_eV": 0.74, "highest_plasma_frequency_eV": 0.87, "resistivity_times_mean_free_path_along_best_axis_1e-16_ohm_m2": 95.3, "resistivity_times_mean_free_path_along_worst_axis_1e-16_ohm_m2": 137}, "ground_state": {"method": "r²SCAN", "program": "dft", "energy_above_hull_meV_per_atom": 101, "magnetic_order": "antiferromagnetic"}, "notes_on_the_results": {"notes": ["The plasma frequency is 0.74 eV in the ab plane and 0.87 along c, with a root mean square of 0.79. On their own k-mesh, these sums have 0.18 states per eV and atom at the Fermi level.", "The resistivity times λ is 137 × 10⁻¹⁶ Ω m² in the ab plane and 95.3 along c, with a harmonic mean of 119.", "In this method it has few carriers, whose number rests on a slight overlap of the bands, so these figures are only rough.", "The remaining notes are on the crystal's structure and ground state.", "In its magnetic order, a distortion strains the crystal by up to 0.5% and shifts atoms by up to 0.02 Å, which is averaged out in the structure that is given.", "The ground state's bands, in r²SCAN, touch or overlap only slightly, and that functional can close a real gap."]}, "run_times": {"this_property": ["r²SCAN single point with band energies, 6 runs (14 atoms, 420 k-points, spin-polarised): from 1.8 min (bands at 320 k-points) to 2.4 min (bands at 366 k-points) on 16 vCPUs (AMD EPYC), summing to 12 min.", "BoltzTraP2, band interpolation and Boltzmann transport, 3 runs (14 atoms, 10 bands): from 3 s (100 irreducible k-points) to 5 s (732 irreducible k-points) on 4 vCPUs (Intel Xeon), summing to 12 s.", "Together these used 3.3 vCPU-hours."]}}